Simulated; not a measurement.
{"formula": "K3Zn2Cl2F5", "space_group": "I4/mmm", "property": "Bader charges", "method": {"name": "r²SCAN, with Bader's analysis of the density", "program": "our DFT code", "known_error": "In our tests on over 100 crystals, our DFT code's and VASP's mean charges of an element differed by 0.01 e in the median, and by about 0.3 e at most, in perchlorates, where our DFT code's match a calculation with all the electrons."}, "notes": ["A Bader charge is not an oxidation state: in a salt it's usually smaller, and in an alloy it also counts how the atoms share the space.", "Our own script averages the atoms' charges, and gives any maximum of the density on a bond between two like atoms of a non-metal or metalloid to those atoms.", "The remaining notes are on the crystal's structure and ground state.", "The gap of a halide in r²SCAN is typically 25 to 35% too narrow, by our tests."], "values": {"mean_charges_e": {"K": 0.87, "Zn": 1.45, "Cl": -0.74, "F": -0.81}, "mean_basin_volumes_Å3": {"K": 17.9, "Zn": 8.9, "Cl": 30.5, "F": 13.7}}, "structure": {"cell": {"a": 4.189, "c": 22.896}, "sites": [["K", "2a", 0, 0, 0], ["K", "4e", 0, 0, 0.1661], ["Zn", "4e", 0, 0, 0.4131], ["Cl", "4e", 0, 0, 0.3092], ["F", "2b", 0, 0, 0.5], ["F", "8g", 0, 0.5, 0.0841]], "relaxed_in": "r²SCAN", "starting_structure": "a calculated one, made by putting other elements into a structure from the Materials Project or the Crystallography Open Database and relaxing it with the learned potential PET-OMat"}, "ground_state": {"method": "r²SCAN", "program": "our DFT code", "energy_above_hull_meV_per_atom": 15, "magnetic_order": "none"}, "run_times": {"this_property": ["Our DFT code, r²SCAN single point with Bader charges (12 atoms, 243 k-points): 13 s on 4 vCPUs (Intel Xeon)."]}}